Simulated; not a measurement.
{"formula": "Ti3Si4", "space_group": "Cmcm", "property": "relaxed structure and formation energy", "method": {"name": "r²SCAN", "program": "dft", "known_error": "On alloys and other crystals with few anions or none in our tests, it missed measured formation enthalpies by 0.05 eV per atom and volumes by 1.5% on average. Its competing phases and elements may have used one too. Put on one zero, their energies agreed within 0.13 meV per atom in nine of ten, but about one magnetic run in fifty ended in another state."}, "notes": ["A learned potential took the relaxation's first steps, and DFT finished it. No distortion of lower symmetry was looked for, except any that an order of spins or orbitals brings, so the crystal may be unstable against one.", "The hull is built from a list of measured and predicted phases of these elements, in the same method. Most of those were relaxed by a learned potential and then loosely by DFT, which in a few left the potential's cell as it was.", "In our tests the cohesive energies of 22 transition metals missed by 0.4 eV per atom on average, and a compound carries its elements' errors in proportion.", "The states at the Fermi level are averaged over about 0.1 eV.", "A label such as Ti1 counts that element's sites, in the structure's order.", "The formation energy is relative to ω-Ti (lower in r²SCAN than its usual form) and diamond Si.", "The TiSi₂ in the mixture lies 23 meV per atom below its usual form, which is in space group Fddd (COD 1532210).", "Our list of phases has no other structure of this formula, so none was compared."], "structure": {"cell": {"a": 3.497, "b": 9.249, "c": 12.663}, "sites": [["Ti", "4c", 0, 0.0531, 0.25], ["Ti", "8f", 0, 0.33, 0.0966], ["Si", "4a", 0, 0, 0], ["Si", "4c", 0, 0.779, 0.25], ["Si", "8f", 0, 0.3827, 0.6071]], "relaxed_in": "r²SCAN", "before_relaxation": {"source": "a calculated one from the Alexandria database", "space_group": "Cmcm", "cell": {"a": 3.501, "b": 9.299, "c": 12.738}, "sites": [["Ti", "4c", 0, 0.0557, 0.25], ["Ti", "8f", 0, 0.3323, 0.0972], ["Si", "4a", 0, 0, 0], ["Si", "4c", 0, 0.7815, 0.25], ["Si", "8f", 0, 0.3806, 0.607]]}}, "values": {"formation_energy_eV_per_atom": -0.584, "energy_above_hull_meV_per_atom": 105, "cohesive_energy_eV_per_atom": 5.26, "band_gap_eV": 0.0, "states_at_fermi_level_per_eV_per_atom": 0.48, "unenhanced_sommerfeld_coefficient_mJ_per_K2_per_mol_of_atoms": 1.13, "density_g_per_cm3": 4.15, "volume_Å3_per_atom": 14.63, "magnetic_order": "none", "dimensions_of_bonding": 3, "is_polar": false, "nearest_neighbours_Å": {"Si–Si": 2.35, "Ti–Si": 2.54}, "neighbours": {"Ti1": "7 Si (1 at 2.54, 4 at 2.59 and 2 at 2.72 Å) and 8 Ti (2 at 3.21, 4 at 3.33 and 2 at 3.50 Å) [2 more Si at 3.20 Å]", "Ti2": "8 Si (3 at 2.63, 2 at 2.65 and 3 at 2.66 Å) and 5 Ti (1 at 3.21, 2 at 3.33 and 2 at 3.35 Å) [1 more Si at 3.29 Å]", "Si1": "4 Si at 2.46 Å and 4 Ti at 2.65 Å", "Si2": "2 Si at 2.35 Å and 7 Ti (1 at 2.54, 4 at 2.66 and 2 at 2.72 Å)", "Si3": "3 Si (1 at 2.35 and 2 at 2.46 Å) and 6 Ti (2 at 2.59, 3 at 2.63 and 1 at 2.66 Å)"}, "lowest_mixture_of_other_formulas": [{"formula": "TiSi", "space_group": "Pnma", "share_of_atoms": 0.571, "formation_energy_eV_per_atom": -0.796, "structure_is_from": "the Materials Project"}, {"formula": "TiSi2", "space_group": "Cmcm", "share_of_atoms": 0.429, "formation_energy_eV_per_atom": -0.547, "structure_is_from": "the Materials Project"}], "energy_above_that_mixture_meV_per_atom": 105}, "notes_on_the_results": {"notes": ["No lower state came from starting with parallel or opposed spins."]}, "run_times": {"relaxation_and_ground_state": ["The learned potential PET-MAD, first guess at the structure, which DFT may not use (14 atoms): 10 s on 4 vCPUs (Intel Xeon).", "r²SCAN single point, 8 runs (14 atoms): from 12 s (480 k-points) to 73 s (160 k-points, spin-polarised, light settings) on 4 vCPUs, summing to 4.6 min.", "r²SCAN single point, 3 runs (spin-polarised, light settings): from 5 s (14 atoms, 160 k-points) to 11 s (28 atoms, 80 k-points) on 16 vCPUs (AMD EPYC), summing to 25 s.", "r²SCAN relaxation (14 atoms, 192 k-points, 6 steps): 10 s on 16 vCPUs (AMD EPYC).", "r²SCAN single point with band energies (14 atoms, 288 k-points, bands at 226 k-points): 3 s on one H100 GPU.", "Together these used 28 vCPU-minutes and 3 s of an H100."]}}